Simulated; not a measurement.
{"title": "HBr breaking the last Si–O back bond of (*O)SiF₃, on α-quartz SiO₂(0001) with 9.7 geminal silanols per nm² (after 1 HF)", "sort": "cleavage of the last back bond", "process": "chemical etching, by neutral molecules or atoms in a vacuum, with no ions, light or solvent", "equation": "(*O)SiF₃ + HBr(g) → *OH + SiBrF₃(g)", "notation": "A star marks an atom that is bound to the rest of the solid, a dot a dangling bond, and (g) one molecule or atom in the gas.", "surface": "α-quartz SiO₂(0001) with 9.7 geminal silanols per nm². On the reacting Si atom, F and F took the place of OH and OH. The surface had already been through (*O)₂SiF₂ + HF(g) → (*O)SiF₃ + *OH. Each earlier step gave the lowest such product that a search found, whatever its barrier.", "molecules": ["HBr, hydrogen bromide"], "series": [{"series": "A molecule breaks one of a surface atom's bonds (the proton's relay: none; the surface: α-quartz SiO₂(0001) with 9.7 geminal silanols per nm²; the site: 1; the bond: to *O (a back bond); the atom's end groups: F₃; the atom's bonds to the solid: 1; the earlier steps: 1 × HF)", "what_changes": "the etchant", "here": "HBr"}, {"series": "A molecule breaks one of a surface atom's bonds (the etchant: HBr; the proton's relay: none; the surface: α-quartz SiO₂(0001) with 9.7 geminal silanols per nm²; the site: 1; the atom's end groups at first: F₂; the kind of bond: one to the solid; the earlier steps' gas: HF)", "what_changes": "the number of earlier steps on that atom", "here": "1, (*O)SiF₃, bond to *O (a back bond)"}], "method": {"slab": "The slab was cut from the bulk crystal, with five planes of Si. Its lowest layers are held at the bulk's places, and their cut bonds are capped with OH. Its top was annealed with the learned potential PET-MAD-S 1.6, and r²SCAN+rVV10 then chose among several forms. For this record DFT relaxed all but the 56 held atoms of the slab's 147 (Si₃₅H₂₇O₈₂F₃), in a periodic cell of 12.88 by 12.88 Å at 120° (1.44 nm²) that is 25 Å high. The cell's sides and the held atoms' places were set beforehand, with our DFT code, another plane-wave PAW code.", "dft": "Plane-wave PAW DFT in VASP 6.6.1, with a cutoff of 500 eV, the Γ point alone, Gaussian smearing of 0.01 eV and a dipole correction. Each gas is one molecule in a box, at the same cutoff. The PAW datasets are VASP's Br_GW, F_GW_new, H_GW, O_GW_new and Si, whose projectors are applied in real space on slabs. Structures were converged on r²SCAN+rVV10's own forces, to 0.03 eV/Å unless a doubt says otherwise, by our optimiser, in which a learned potential only chooses the next point. A few later relaxations took BFGS steps instead. Each energy is then a single point from a fresh start, with its total moment held at a whole number. Where a closed shell on a slab had orbitals that polarise easily, or a narrow gap, a start with opposed moments was tried too, and a triplet if that won, if the gap was narrow or, in r²SCAN+rVV10, if one atom had filled and empty levels close together. A molecule with a small gap was tried at other total moments. Other methods began from r²SCAN+rVV10's moments, and on a slab kept an open shell's total. The lowest state is given, and that search can miss a lower one. The values in HSE06-D3(BJ), rev-vdW-DF2 and RPBE are such single points on r²SCAN+rVV10's structures, and not those methods' own minima or saddles. RPBE has no dispersion term, so can put a state that dispersion binds, as it does a large adsorbed molecule, far too high. Short launches in RPBE start each run, seed its spins, and print the charges of r²SCAN+rVV10's orbitals, which they then hold still. Their energies and forces, of which VASP can warn, aren't used. HSE06's exact exchange is on VASP's coarser grid (PRECFOCK = Fast), which by an estimate puts about 1% of such cases off by 0.02 to 0.05 eV, or over 10% of a small value.", "search": "Paths were searched with the potential PET-MAD (PET-MAD-S 1.6, learned from r²SCAN without spin), with D3(BJ) added. From 1 choice of reacting atoms it relaxed 153 poses with the bonds half made, tried to climb from 3 of them to saddles, and drove the bonds from 16 other starts, and found 9 paths, repeats included. 6 of the lowest paths were then tried in DFT. The record gives one that runs downhill from the gas if there is one, and otherwise the lowest, preferring those without side reactions. Each saddle has a negative curvature in DFT, and was followed down on both sides. A lower path, or another reaction altogether, may exist. Any barrier between the gas and the path's start wasn't searched for in DFT. Beside those counts, a second search from 23 new starts, with another learned potential, offered DFT two further paths. The path that is given came from it. The lowest product was also sought by a second search, from new starts. DFT also relaxed an adsorbed form that was built from a like step's. That gave the adsorbed complex.", "clusters": "A value “on a cluster” is the slab's in HSE06-D3(BJ), plus the named method's less HSE06-D3(BJ)'s on H8BrF3O2Si3, which is cut from each structure around the reacting atoms, with H on its 6 cut bonds. A gas is its own cluster. Those runs are PySCF's, all-electron and scalar-relativistic (X2C), with density fitting and no counterpoise correction. The functionals are in x2c-TZVPPall with added diffuse functions, and the VV10 and rVV10 terms are evaluated on densities that were converged without them. CCSD(T) is on restricted Hartree–Fock orbitals in x2c-TZVPPall, with a frozen core, and without the empty natural orbitals that MP2 and HSE06 hardly fill. MP2 adds those orbitals and the step to x2c-QZVPPall with diffuse functions, without extrapolating. Whatever the cluster leaves out, such as most of a molecule's binding by dispersion, stays the hybrid's. As a test of the cut, the change from r²SCAN+rVV10 to HSE06-D3(BJ) in the reaction energy differs by 0.03 eV between cluster and slab, or 7% of that value. In six steps of deposition, ωB97M-V's values on a cluster lay a mean 0.07 eV (6%) from its values on the whole slab in our DFT code, mostly binding more, and 0.19 eV (25%) for one adsorption.", "zero_point_terms": "They are harmonic, from the vibrations of 8 atoms at and around the reacting bonds, with all the others held. DFT's are from central differences of 0.03 Å, which soften the turning of an X–H, so that a free H₂'s or HF's reads up to about 200i cm⁻¹. "}, "known_errors": ["Where 17 saddles from the same search were set against experiments, mostly for small molecules on silicon and metals, r²SCAN+rVV10's energy from the gas was off by 0.38 eV on average (70% of their mean size), and too low in 16. Against seven measured activation energies of eliminations from silanes, halodisilanes and germanes in the gas, r²SCAN+rVV10 with zero-point terms was off by 0.18 eV on average (8%), and missed our mark on the changes between like reactions (0.28 eV off, or about 100% of their mean size). On those molecules ωB97M-V (7%) and CCSD(T) (5%) met our marks. The highest step of one atom's removal didn't predict the measured activation energies of eight whole etches of Si and SiO₂, and missed our mark. Three of those, all by halogens or their atoms, had a stage for which no path to a stable product was found, and the other five were off by 0.8 eV on average (about 80%). These checks, and any counts of repeated searches, are from calculations in our DFT code, another code. The quickest 26 of 28 steps that were searched afresh in both codes had the same sort of outcome, though in one a search found only a part of the path. Their r²SCAN+rVV10 barriers and other energies differed by a mean 0.018 eV (under 2%), and by at most 0.05 eV but for two reaction energies (0.13 and 0.28 eV), whose searches probably found different products. The other 2 weren't compared.", "In a random 44 steps with a whole barrier, a harder search from another seed moved that by a mean 0.04 eV (3%), and lowered no highest saddle by over 0.05 eV, but in two it found only a barrier 0.3 or 0.5 eV (5 or 48%) higher. Of eight with a partial or stray path, it lowered one by 1.05 eV (75% of those barriers' mean). Of 11 with no barrier, it gave a saddle in one. ", "Energies are electronic ones, extrapolated to no smearing, with no zero-point, thermal or entropy terms and no spin–orbit coupling. They hold for this slab and coverage, and the slab's size wasn't varied for this case.", "A surface that earlier steps prepared may not be in its lowest form. "], "reacting_bonds": {"mechanism_searched": "The reacting Si atom gains Br, and the O atom from which it parts gains H.", "site_and_mechanism": "directly", "bonds_to_form": ["Si85–Br148", "O78–H149"], "bonds_to_break": ["Br148–H149", "Si85–O78"]}, "outcome": "One saddle was found on the path.", "values": [{"quantity": "barrier", "definition": "The energy of the saddle less that of the adsorbed complex. The path itself starts 0.34 eV above the latter, and no barrier between those two was calculated.", "eV": {"r²SCAN+rVV10": 1.79, "CCSD(T) on a cluster": null, "HSE06-D3(BJ)": 1.82, "rev-vdW-DF2": 1.74, "RPBE": 1.99, "ωB97M-V on a cluster": null}, "agreement": "The slab's 3 methods with dispersion span 0.08 eV, or 4% of r²SCAN+rVV10's value.", "zero_point_term_to_add_eV": {"r²SCAN+rVV10": 0.06}}, {"quantity": "saddle's energy from the gas", "definition": "The energy of the saddle less that of the reactants apart. It's negative where the saddle lies below the gas's level.", "eV": {"r²SCAN+rVV10": 1.26, "CCSD(T) on a cluster": 1.5, "HSE06-D3(BJ)": 1.31, "rev-vdW-DF2": 1.27, "RPBE": 1.81, "ωB97M-V on a cluster": 1.38}, "agreement": "The slab's 3 methods with dispersion agree on the sign, and span 0.05 eV, or 4% of r²SCAN+rVV10's value. RPBE, without dispersion, has the same sign as r²SCAN+rVV10.", "zero_point_term_to_add_eV": {"r²SCAN+rVV10": 0.11}}, {"quantity": "reverse barrier", "definition": "The energy of the saddle less that of the path's end.", "eV": {"r²SCAN+rVV10": 1.33, "CCSD(T) on a cluster": 1.48, "HSE06-D3(BJ)": 1.42, "rev-vdW-DF2": 1.42, "RPBE": 2.04, "ωB97M-V on a cluster": 1.39}, "agreement": "The slab's 3 methods with dispersion span 0.09 eV, or 7% of r²SCAN+rVV10's value.", "zero_point_term_to_add_eV": {"r²SCAN+rVV10": -0.02}}, {"quantity": "adsorption energy", "definition": "The energy of the adsorbed complex less that of the reactants apart. It's negative where the gas binds, before it reacts. Only places near the reacting sites were searched.", "eV": {"r²SCAN+rVV10": -0.52, "CCSD(T) on a cluster": null, "HSE06-D3(BJ)": -0.51, "rev-vdW-DF2": -0.48, "RPBE": -0.18, "ωB97M-V on a cluster": null}, "agreement": "The slab's 3 methods with dispersion agree on the sign, and span 0.04 eV, or 8% of r²SCAN+rVV10's value. RPBE, without dispersion, has the same sign as r²SCAN+rVV10.", "zero_point_term_to_add_eV": {"r²SCAN+rVV10": 0.05}}, {"quantity": "reaction energy", "definition": "The energy of the products apart less that of the reactants apart. It's negative where the step releases energy. The surface after was relaxed from this path's end, and may not be in its lowest form.", "eV": {"r²SCAN+rVV10": 0.43, "CCSD(T) on a cluster": 0.43, "HSE06-D3(BJ)": 0.3, "rev-vdW-DF2": 0.23, "RPBE": -0.55, "ωB97M-V on a cluster": 0.42}, "agreement": "The slab's 3 methods with dispersion agree on the sign, and span 0.20 eV, or 47% of r²SCAN+rVV10's value. RPBE, without dispersion, has the opposite sign to r²SCAN+rVV10.", "zero_point_term_to_add_eV": {"r²SCAN+rVV10": 0.11}}, {"quantity": "reaction energy before anything leaves", "definition": "The energy of the path's end less that of the reactants apart.", "eV": {"r²SCAN+rVV10": -0.07, "CCSD(T) on a cluster": 0.02, "HSE06-D3(BJ)": -0.11, "rev-vdW-DF2": -0.15, "RPBE": -0.23, "ωB97M-V on a cluster": -0.01}, "agreement": "The slab's 3 methods with dispersion agree on the sign, and span 0.08 eV. RPBE, without dispersion, has the same sign as r²SCAN+rVV10.", "zero_point_term_to_add_eV": {"r²SCAN+rVV10": 0.13}}, {"quantity": "desorption energy of what leaves", "definition": "The energy of the products apart less that of the path's end. It includes the surface's relaxation afterwards, and no barrier to it was searched for.", "eV": {"r²SCAN+rVV10": 0.5, "CCSD(T) on a cluster": 0.41, "HSE06-D3(BJ)": 0.42, "rev-vdW-DF2": 0.38, "RPBE": -0.32, "ωB97M-V on a cluster": 0.43}, "agreement": "The slab's 3 methods with dispersion agree on the sign, and span 0.12 eV, or 24% of r²SCAN+rVV10's value. RPBE, without dispersion, has the opposite sign to r²SCAN+rVV10.", "zero_point_term_to_add_eV": {"r²SCAN+rVV10": -0.02}}], "rate_constants": {"about": "log₁₀ of rates in s⁻¹ over one saddle at one site, by harmonic transition-state theory. Each takes its method's energies, and r²SCAN+rVV10's quantum vibrations of the atoms that the zero-point terms cover, with those under 50 cm⁻¹ raised to that. The spread is that of the methods with dispersion. It isn't the whole error, since tunnelling, other paths, anharmonic motion and the other atoms' entropy are left out. None is given where a barrier is too low for the theory, or from a molecule that the method binds by under 3kT. They haven't been checked against measurements, and aren't rates of growth or etching.", "tables": [{"of": "From the gas over the saddle. It's for a free site and an ideal gas at 1 Torr, and holds while adsorbed molecules mostly desorb again. None is given where they would mostly fill the site.", "rates": [{"celsius": 25, "log10_per_second": {"r²SCAN+rVV10": -21.1, "CCSD(T) on a cluster": -25.2, "HSE06-D3(BJ)": -21.9, "rev-vdW-DF2": -21.2, "RPBE": -30.4, "ωB97M-V on a cluster": -23.2}, "spread_in_decades": 4.1}, {"celsius": 250, "log10_per_second": {"r²SCAN+rVV10": -11.2, "CCSD(T) on a cluster": -13.5, "HSE06-D3(BJ)": -11.6, "rev-vdW-DF2": -11.2, "RPBE": -16.5, "ωB97M-V on a cluster": -12.3}, "spread_in_decades": 2.3}, {"celsius": 600, "log10_per_second": {"r²SCAN+rVV10": -5.8, "CCSD(T) on a cluster": -7.2, "HSE06-D3(BJ)": -6.1, "rev-vdW-DF2": -5.9, "RPBE": -9.0, "ωB97M-V on a cluster": -6.5}, "spread_in_decades": 1.4}]}, {"of": "From the adsorbed complex over the saddle. The molecule can desorb instead, so this doesn't rank gases by how readily they react.", "rates": [{"celsius": 25, "log10_per_second": {"r²SCAN+rVV10": -19.3, "HSE06-D3(BJ)": -19.8, "rev-vdW-DF2": -18.6, "RPBE": -22.7}, "spread_in_decades": 1.2}, {"celsius": 250, "log10_per_second": {"r²SCAN+rVV10": -5.9, "HSE06-D3(BJ)": -6.2, "rev-vdW-DF2": -5.5, "RPBE": null}, "spread_in_decades": 0.7}, {"celsius": 600, "log10_per_second": {"r²SCAN+rVV10": 1.2, "HSE06-D3(BJ)": 1.0, "rev-vdW-DF2": 1.5, "RPBE": null}, "spread_in_decades": 0.5}]}, {"of": "Backwards from the path's end over the saddle. The molecule can desorb instead, so this doesn't rank gases by how readily they react.", "rates": [{"celsius": 25, "log10_per_second": {"r²SCAN+rVV10": -10.4, "CCSD(T) on a cluster": -12.9, "HSE06-D3(BJ)": -12.0, "rev-vdW-DF2": -11.9, "RPBE": null, "ωB97M-V on a cluster": -11.5}, "spread_in_decades": 2.5}, {"celsius": 250, "log10_per_second": {"r²SCAN+rVV10": -1.0, "CCSD(T) on a cluster": -2.4, "HSE06-D3(BJ)": -1.8, "rev-vdW-DF2": -1.8, "RPBE": null, "ωB97M-V on a cluster": -1.6}, "spread_in_decades": 1.4}, {"celsius": 600, "log10_per_second": {"r²SCAN+rVV10": 4.1, "CCSD(T) on a cluster": 3.2, "HSE06-D3(BJ)": 3.5, "rev-vdW-DF2": 3.6, "RPBE": null, "ωB97M-V on a cluster": 3.7}, "spread_in_decades": 0.9}]}]}, "notes": ["A separate search over sites and conformers found no product of this equation alone that lies more than 0.05 eV below this path's.", "CCSD(T) on a cluster gave no energy for the adsorbed complex. That calculation wasn't run.", "ωB97M-V on a cluster gave no energy for the adsorbed complex. That calculation wasn't run."], "states": {"about": "All of these are r²SCAN+rVV10's, unless a key names another method. An atom's number is its place in the cell, and a bonded neighbour is any atom within about 1.3 times the sum of the covalent radii, which at a saddle can be a mere contact. Energies count from the surface before the step, with any arriving gas far away. An imaginary wavenumber is from DFT's curvature along a direction that the optimiser's model gave, so its size is roughly a lower limit. Stiff vibrations are the harmonic ones above 1300 cm⁻¹, of the atoms around the reacting bonds alone. A slab's gap and edges are those of the whole thin slab at its k-points, surface states and underside included, so they aren't the material's own. Where a molecule has no bound empty level, its LUMO is a state of its box. The dipole is the whole cell's, and is positive where its positive end is on top. Bader's charges are from VASP's smooth valence density, in basins that critic2 found, and in tests lay up to 0.23 e from those of our DFT code (about 6% of Si's, and 10% of H's). ", "in_order": [{"state": "the surface before the step", "is": "a minimum", "lengths_Å": {"Si85–O78": 1.58}, "bonded_neighbours_Å": {"O78": "Si85 1.58, Si66 1.62"}, "bader_charges_e": {"O78": -1.63, "Si85": 3.29}, "gap_eV": {"r²SCAN+rVV10": 6.26, "HSE06-D3(BJ)": 7.45}, "band_edges_from_the_vacuum_eV": {"r²SCAN+rVV10": {"highest_filled": -8.18, "lowest_empty": -1.92}, "HSE06-D3(BJ)": {"highest_filled": -9.12, "lowest_empty": -1.66}}, "dipole_e_Å": -0.07, "angles_deg": {"Si85–O78–Si66": 161}}, {"state": "the arriving gas", "is": "a molecule of HBr", "lengths_Å": {"Br148–H149": 1.42}, "stiff_vibrations_per_cm": [2650], "bonded_neighbours_Å": {"Br148": "H149 1.42", "H149": "Br148 1.42"}, "bader_charges_e": {"Br148": -0.13, "H149": 0.13}, "homo_lumo_gap_eV": {"r²SCAN+rVV10": 6.77, "HSE06-D3(BJ)": 7.31}}, {"state": "the adsorbed complex", "is": "a minimum off the path, the lowest that was found with the gas whole, which may lie at another site", "energy_eV": -0.52, "lengths_Å": {"Br148–H149": 1.46, "H149–O125": 1.76, "Br148–H127": 2.5}, "stiff_vibrations_per_cm": [2146], "bonded_neighbours_Å": {"O125": "H131 0.97, Si91 1.63", "H127": "O121 0.97", "Br148": "H149 1.46", "H149": "Br148 1.46"}, "bader_charges_e": {"O125": -1.48, "H127": 0.66, "Br148": -0.28, "H149": 0.28, "sum over the atoms from the gas": 0.0}, "gap_eV": {"r²SCAN+rVV10": 5.88, "HSE06-D3(BJ)": 6.73}, "dipole_e_Å": -0.1}, {"state": "the path's start", "is": "a minimum", "energy_eV": -0.19, "lengths_Å": {"Si85–Br148": 4.28, "O78–H149": 3.55, "Br148–H149": 1.43, "Si85–O78": 1.6}, "other_bonds_since_the_reactants": "O77–Si85 formed"}, {"state": "the saddle", "is": "a saddle", "energy_eV": 1.26, "lengths_Å": {"Si85–Br148": 2.7, "O78–H149": 1.01, "Br148–H149": 2.18, "Si85–O78": 1.76}, "angles_deg": {"H149–Br148–Si85": 52, "O78–Si85–Br148": 77, "Br148–H149–O78": 125, "Si85–O78–H149": 100}, "stiff_vibrations_per_cm": [1303, 3003], "bonded_neighbours_Å": {"O78": "H149 1.01, Si85 1.76, Si66 1.77", "Br148": "Si85 2.70", "H149": "O78 1.01"}, "bader_charges_e": {"O78": -1.57, "Si85": 3.22, "Br148": -0.66, "H149": 0.69}, "gap_eV": {"r²SCAN+rVV10": 5.52, "HSE06-D3(BJ)": 6.33}, "dipole_e_Å": -0.21}, {"state": "the path's end", "is": "a minimum", "energy_eV": -0.07, "lengths_Å": {"Si85–Br148": 2.15, "O78–H149": 0.98, "Br148–H149": 4.72, "Si85–O78": 3.61}, "stiff_vibrations_per_cm": [3490], "bonded_neighbours_Å": {"O78": "H149 0.98, Si66 1.63", "Br148": "Si85 2.15", "H149": "O78 0.98"}, "bader_charges_e": {"O78": -1.5, "Si85": 3.15, "Br148": -0.66, "H149": 0.7}, "gap_eV": {"r²SCAN+rVV10": 6.31, "HSE06-D3(BJ)": 7.48}, "dipole_e_Å": 0.09}, {"state": "the surface after the step", "is": "a minimum", "lengths_Å": {"O78–H149": 0.98}, "stiff_vibrations_per_cm": [3421], "bonded_neighbours_Å": {"O78": "H149 0.98, Si66 1.63", "H149": "O78 0.98"}, "bader_charges_e": {"O78": -1.5, "H149": 0.69}, "gap_eV": {"r²SCAN+rVV10": 6.24, "HSE06-D3(BJ)": 7.41}, "band_edges_from_the_vacuum_eV": {"r²SCAN+rVV10": {"highest_filled": -8.12, "lowest_empty": -1.88}, "HSE06-D3(BJ)": {"highest_filled": -9.05, "lowest_empty": -1.64}}, "dipole_e_Å": -0.02}, {"state": "the leaving gas", "is": "a molecule of SiBrF₃", "lengths_Å": {"Si85–Br148": 2.16}, "bonded_neighbours_Å": {"Br148": "Si85 2.16"}, "bader_charges_e": {"Si85": 3.16, "Br148": -0.68}, "homo_lumo_gap_eV": {"r²SCAN+rVV10": 7.65, "HSE06-D3(BJ)": 8.15}}]}, "structures": {"about": "Positions in Å of the reacting groups and the atoms that hold them, with the vacuum along +z. The minima and saddles are r²SCAN+rVV10's. The slab is periodic in its plane, so two bonded atoms may be printed a cell apart."}, "run_times": ["search for the lowest product with the learned potential PET-MAD and D3(BJ), 2 runs (147 to 149 atoms): 496 to 991 s each on 16 vCPUs (AMD EPYC).", "relaxations with the learned potential PET-MAD and D3(BJ) (147 atoms): 961 s on 8 vCPUs (AMD EPYC).", "search for the step's paths with the learned potential PET-MAD and D3(BJ) (149 atoms): 4,416 s on 16 vCPUs (AMD EPYC).", "starts for a second search with the learned potential PET-MAD and D3(BJ) (149 atoms): 325 s on 8 vCPUs (Intel Xeon).", "searches for saddles and their ends with a learned potential, and not DFT (149 atoms): 78 s on one shared H100.", "single points on a second search's paths with the learned potential PET-MAD and D3(BJ) (149 atoms): 281 s on 4 vCPUs (AMD EPYC).", "first guesses at the step's saddles with the learned potential PET-MAD and D3(BJ) (149 atoms): 427 s on 16 vCPUs (AMD EPYC).", "relaxations with a learned potential, and not DFT (144 atoms): 28 s on one shared H100.", "checks of the proposed structures with the learned potential PET-MAD and D3(BJ) (149 atoms): 48 s on 8 vCPUs (AMD EPYC).", "single points of a molecule or a capped cluster in HSE06-D3(BJ), ωB97M-V, r²SCAN+rVV10, in a triple-zeta basis, in PySCF, 6 runs (2 to 17 atoms): 10 to 158 s each on 8 vCPUs (AMD EPYC, Intel Xeon).", "CCSD(T) of a molecule or a capped cluster in a triple-zeta basis, with MP2 in a quadruple-zeta one, in PySCF, 3 runs (15 to 17 atoms): 377 to 1,996 s each on 16 vCPUs (AMD EPYC, Intel Xeon).", "CCSD(T) of a molecule or a capped cluster in a triple-zeta basis, with MP2 in a quadruple-zeta one, in PySCF, 3 runs (2 to 12 atoms): 9 to 60 s each on 8 vCPUs (AMD EPYC, Intel Xeon)."]}